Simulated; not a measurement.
{"formula": "AgInSeS", "space_group": "I2_12_12_1", "property": "Seebeck coefficient against doping and temperature", "of": {"carriers": "electrons"}, "method": {"name": "Boltzmann equation at a constant relaxation time, on HSE06's bands with spin–orbit coupling, as our own script fitted them to its levels and r²SCAN's", "program": "The DFT code and BoltzTraP2 26.3.1", "known_error": "In our tests on 16 doped crystals with gaps under 1 eV in r²SCAN, it missed 66 measured coefficients by 20 μV/K in the median, and nine in ten by under 70."}, "notes": ["BoltzTraP2 interpolated the bands from 185 k-points that symmetry leaves distinct, and misses further points near the edges by about 1 meV.", "Each mass is that of one parabolic band with as many electrons and the same conductivity or Seebeck coefficient.", "The values without an axis are for grains of all orientations side by side.", "While one sign of carrier conducts, the coefficient depends on how the relaxation time changes with energy, and not on its length. The second set of values has scattering in proportion to the density of states, which in doped crystals missed measurements by more, nearly always falling short, and sometimes had the wrong sign.", "The highest power factor is sought among the dopings of 10¹⁷ to 10²¹ per cm³ that give the coefficient the carriers' own sign, and leave the Fermi level within 0.5 eV of the gap.", "Doping only moves the Fermi level in the static crystal's bands, which is crude at 10²¹ per cm³. Phonon drag and polarons are left out, and whether the crystal can be so doped or so heated isn't calculated.", "The remaining notes are on the crystal's structure and ground state.", "r²SCAN+rVV10 puts Cu's and Ag's filled d levels too high, so such a compound's gap is typically 0.6 to 1.1 eV too narrow, and can close."], "caution": "Some of these results are doubtful; see the notes after them.", "values": {"net_doping_per_cm3": [1e+18, 1e+19, 1e+20, 1e+21], "seebeck_coefficient_microvolt_per_K": {"300 K": [-240, -86, -24, null], "600 K": [-331, -152, -48, null], "900 K": [-388, -201, -72, null]}, "seebeck_coefficient_with_scattering_by_density_of_states_microvolt_per_K": {"300 K": [-189, -50, -5, null], "600 K": [-273, -101, -12, null], "900 K": [-325, -141, -22, null]}, "seebeck_coefficient_by_axis_microvolt_per_K": {"a": {"300 K": [-239, -86, -24, null], "600 K": [-330, -152, -48, null], "900 K": [-388, -201, -72, null]}, "b": {"300 K": [-240, -86, -24, null], "600 K": [-331, -153, -48, null], "900 K": [-388, -202, -72, null]}, "c": {"300 K": [-240, -86, -24, null], "600 K": [-330, -152, -48, null], "900 K": [-387, -201, -72, null]}}, "conductivity_over_relaxation_time_1e18_per_ohm_m_s": {"300 K": [0.2, 1.8, 12, null], "600 K": [0.18, 1.7, 12, null], "900 K": [0.16, 1.6, 12, null]}, "conductivity_over_relaxation_time_by_axis_1e18_per_ohm_m_s": {"a": {"300 K": [0.2, 1.9, 13, null], "600 K": [0.19, 1.7, 12, null], "900 K": [0.17, 1.6, 12, null]}, "b": {"300 K": [0.18, 1.7, 12, null], "600 K": [0.17, 1.6, 11, null], "900 K": [0.15, 1.5, 11, null]}, "c": {"300 K": [0.2, 1.8, 12, null], "600 K": [0.18, 1.7, 12, null], "900 K": [0.17, 1.6, 12, null]}}, "undoped_seebeck_coefficient_microvolt_per_K": {"900 K": -519}, "undoped_seebeck_coefficient_with_scattering_by_density_of_states_microvolt_per_K": {"900 K": -684}, "undoped_seebeck_coefficient_by_axis_microvolt_per_K": {"a": {"900 K": -524}, "b": {"900 K": -510}, "c": {"900 K": -523}}, "undoped_conductivity_over_relaxation_time_1e18_per_ohm_m_s": {"900 K": 0.0026}, "undoped_conductivity_over_relaxation_time_by_axis_1e18_per_ohm_m_s": {"a": {"900 K": 0.0027}, "b": {"900 K": 0.0024}, "c": {"900 K": 0.0027}}, "undoped_carriers_of_each_sign_per_cm3": {"900 K": 1.4e+16}, "fermi_level_above_the_conduction_band_bottom_eV": {"300 K": [0.0, 0.11, 0.44, null], "600 K": [-0.06, 0.09, 0.43, null], "900 K": [-0.15, 0.05, 0.42, null]}, "conductivity_mass_in_electron_masses": {"300 K": [0.14, 0.16, 0.23, null], "600 K": [0.16, 0.17, 0.24, null], "900 K": [0.17, 0.18, 0.24, null]}, "seebeck_mass_in_electron_masses": {"300 K": [0.13, 0.14, 0.17, null], "600 K": [0.14, 0.14, 0.17, null], "900 K": [0.15, 0.15, 0.18, null]}, "highest_power_factor_over_relaxation_time_1e10_W_per_m_K2_s": {"300 K": 1.4, "600 K": 3.9, "900 K": 7.0}, "doping_at_that_power_factor_per_cm3": {"300 K": 4e+18, "600 K": 1e+19, "900 K": 3e+19}, "seebeck_coefficient_at_that_power_factor_microvolt_per_K": {"300 K": -133, "600 K": -137, "900 K": -136}, "gap_of_these_bands_eV": 1.23}, "structure": {"cell": {"a": 5.875, "b": 6.081, "c": 11.544}, "sites": [["Ag", "4c", 0, 0.25, 0.1054], ["In", "4c", 0, 0.25, 0.6253], ["Se", "4a", 0.757, 0, 0.25], ["S", "4b", 0.25, 0.9792, 0]], "relaxed_in": "r²SCAN+rVV10", "starting_structure": "a calculated one from the Materials Project"}, "ground_state": {"method": "r²SCAN+rVV10", "program": "dft", "energy_above_hull_meV_per_atom": 5, "magnetic_order": "none"}, "notes_on_the_results": {"notes": ["The bands are r²SCAN's, corrected by a fit to HSE06's own levels at 44 k-points. Near the edges the fit misses a point that is left out of it by about 3 meV, on average.", "The bands have a gap of 1.23 eV, against a gap of 0.64 eV in r²SCAN with spin–orbit coupling.", "Within 0.3 eV of their bottom, the conduction bands have minima at Γ (one valley).", "The undoped values hang on the gap, and the coefficient above all on the assumption that electrons and holes have the same relaxation time. At 900 K they hold only for a perfect crystal, since a real one's defects can outnumber so few carriers. At 300 and 600 K the gap is too wide for the sums to give them.", "A null Seebeck coefficient at one doping is where the Fermi level would lie over 0.5 eV beyond the gap, which wasn't calculated."]}, "run_times": {"this_property": ["r²SCAN single point, 2 runs (8 atoms): 9 s (48 k-points) and 16 s (200 k-points) on 4 vCPUs (AMD EPYC).", "r²SCAN single point with band energies, 2 runs (8 atoms, 128 k-points): 13 s (bands at 4 k-points) and 28 s (bands at 115 k-points) on 4 vCPUs (AMD EPYC).", "r²SCAN+SOC single point with band energies, 5 runs (8 atoms, 96 k-points): from 15 s (bands at 6 k-points) to 28 s (bands at 74 k-points) on 16 vCPUs (AMD EPYC), summing to 1.7 min.", "Gaussian-process model of a hybrid's correction to the bands, 3 runs: 1 to 2 s each on 4 vCPUs (AMD EPYC), summing to 5 s.", "HSE06+SOC single point with band energies, 2 runs (8 atoms, 16 k-points, light settings): 2.0 min (bands at 17 k-points) and 2.3 min (bands at 21 k-points) on 16 vCPUs (AMD EPYC).", "BoltzTraP2, band interpolation and Boltzmann transport (8 atoms, 10 bands, 185 irreducible k-points): 11 s on 4 vCPUs (AMD EPYC).", "BoltzTraP2, band interpolation and search for valleys (8 atoms, 10 bands, 185 irreducible k-points): 11 s on 4 vCPUs (AMD EPYC).", "Together these used 1.7 vCPU-hours."]}}